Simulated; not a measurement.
{"formula": "Zr2Pt3Ga5", "space_group": "Cmc2_1", "property": "plasma frequency and Fermi velocity", "method": {"name": "r²SCAN", "program": "The DFT code and BoltzTraP2 26.3.1", "known_error": "In our tests on 28 metals, its plasma frequencies missed the measured ones by 13% in the median and were mostly too high, most of all in the magnets Fe and FeSn, at 1.7 and 2.6 times the measured."}, "notes": ["BoltzTraP2 interpolated the bands from 2070 irreducible k-points. The sums over the Fermi surface are at 300 K, without spin–orbit coupling. The plasma frequency is Drude's, unscreened. All electrons are taken to have one mean free path λ, which isn't calculated. Correlations that make electrons heavier are left out."], "structure": {"cell": {"a": 4.173, "b": 24.246, "c": 6.686}, "sites": [["Zr", "4a", 0, 0.0195, 0], ["Zr", "4a", 0, 0.3275, 0.0096], ["Pt", "4a", 0, 0.1057, 0.7377], ["Pt", "4a", 0, 0.2768, 0.5261], ["Pt", "4a", 0, 0.4495, 0.7761], ["Ga", "4a", 0, 0.103, 0.3518], ["Ga", "4a", 0, 0.2072, 0.8125], ["Ga", "4a", 0, 0.2083, 0.2352], ["Ga", "4a", 0, 0.3808, 0.4839], ["Ga", "4a", 0, 0.4504, 0.1619]], "relaxed_in": "r²SCAN", "starting_structure": "a calculated one from the Alexandria database"}, "values": {"plasma_frequency_eV": 3.39, "rms_fermi_velocity_1e5_m_per_s": 4.39, "resistivity_times_mean_free_path_1e-16_ohm_m2": 20.1, "lowest_plasma_frequency_eV": 1.67, "highest_plasma_frequency_eV": 5.07, "resistivity_times_mean_free_path_along_best_axis_1e-16_ohm_m2": 9.51, "resistivity_times_mean_free_path_along_worst_axis_1e-16_ohm_m2": 66.3}, "ground_state": {"method": "r²SCAN", "program": "dft", "energy_above_hull_meV_per_atom": 5, "magnetic_order": "none"}, "notes_on_the_results": {"notes": ["The plasma frequency is 5.07 eV along a, 2.45 along c and 1.67 along b, with a root mean square of 3.39. On their own k-mesh, these sums have 0.39 states per eV and atom at the Fermi level.", "The resistivity times λ is 9.51 × 10⁻¹⁶ Ω m² along a, 34.7 along c and 66.3 along b, with a harmonic mean of 20.1."]}, "run_times": {"this_property": ["r²SCAN single point with band energies, 11 runs (20 atoms, 144 k-points): from 48 s (bands at 62 k-points) to 5.2 min (bands at 690 k-points) on 16 vCPUs (Intel Xeon), summing to 35 min.", "BoltzTraP2, band interpolation and Boltzmann transport, 5 runs (20 atoms, 10 bands): from 3 s (62 irreducible k-points) to 39 s (2,070 irreducible k-points) on 4 vCPUs (AMD EPYC), summing to 58 s.", "Together these used 9.3 vCPU-hours."]}}